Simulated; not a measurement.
{"formula": "TlSe", "space_group": "I4/mcm", "property": "refractive index and optical absorption", "method": {"name": "r²SCAN+rVV10 by independent particles, moved to HSE06's gap, without excitons, local fields, phonons or spin–orbit coupling", "program": "dft", "known_error": "In our tests on 54 crystals with direct gaps over 1.2 eV, it missed the refractive index measured below the gap by 3% on average, while Abbe numbers were about a quarter too high, and absorption near the edge was often only half the measured."}, "notes": ["If p, d or f levels of Tl form a band edge, spin–orbit coupling mixes them, which can brighten a weak or forbidden transition, though not one that parity forbids, and can shrink the spread between polarisations.", "Coordinates of k are in the reciprocal axes of the conventional cell."], "caution": "Some of these results are doubtful; see the notes after them.", "values": {"refractive_index_at_long_wavelengths": 3.3, "electronic_permittivity": 10.9, "refractive_index_at_589_nm": 3.96, "refractive_index_at_589_nm_by_polarisation": {"across c": 3.79, "along c": 4.28}, "birefringence_at_long_wavelengths": 0.182, "birefringence_at_589_nm": 0.495, "abbe_number": null, "onset_of_direct_absorption_at_1_per_μm_eV": 1.34, "onset_above_band_gap_eV": 0.86, "onset_of_direct_absorption_at_10_per_μm_eV": 1.89, "direct_absorption_at_589_nm_per_μm": 12, "efficiency_of_an_ideal_solar_cell_0.5_μm_thick_by_direct_absorption_percent": 6.5}, "measured": ["Measured: electronic permittivity 12."], "structure": {"cell": {"a": 8.022, "c": 7.028}, "sites": [["Tl", "4a", 0, 0, 0.25], ["Tl", "4b", 0, 0.5, 0.25], ["Se", "8h", 0.1802, 0.6802, 0]], "relaxed_in": "r²SCAN+rVV10", "starting_structure": "a measured one from the Crystallography Open Database"}, "ground_state": {"method": "r²SCAN+rVV10", "program": "dft", "energy_above_hull_meV_per_atom": 0, "magnetic_order": "none"}, "notes_on_the_results": {"notes": ["Every transition is moved up by 0.27 eV, which makes the least direct gap 1.07 eV, as in HSE06. The band gap in HSE06 is 0.48 eV, and without phonons nothing is absorbed between the two.", "The transition across r²SCAN+rVV10's least direct gap, at a point near k = (0, 0, 0.86), is forbidden or nearly so: its Kane energy 2|p|²/m is under 0.01 eV. The first transition at that point whose mean Kane energy is 1 eV or more lies 1.35 eV higher.", "Some polarisation reaches 1 per μm at 1.30 eV, and at 1.65 eV all of them do, a spread of 0.35 eV. By axis, it is first reached at 1.30 eV across c and 1.65 eV along c.", "Up to 8 eV, the mean ε₂, smoothed, has peaks of 20 at 2.9 eV and 11 at 4.6 eV.", "Light of 589 nm lies above the direct gap, so the index there is the real part of a complex one, which we haven't tested and which can change fast with the wavelength. The mean index rises by 0.5197 from 656 to 486 nm, for an Abbe number of 5.7, which doesn't count, since the crystal absorbs at or near those wavelengths.", "Sunlight (AM1.5G) offers 66.8 mA/cm² above the band gap of 0.48 eV, of which a film 500 nm thick on a mirror, with no reflection at its front, absorbs 34.2 by direct transitions. With only the radiative loss of a perfect absorber with that gap, a film's efficiency would be 6.5%. With so indirect a gap a real film also absorbs with a phonon's help, as silicon does, and could be far more efficient.", "Spin–orbit coupling, which is left out, narrows the least direct gap by 0.17 eV, and may move the onsets by as much. A solar cell's efficiency could be far from this one.", "The onsets share the error of HSE06's gap. In our tests on 27 semiconductors to which it gave under 1 eV, HSE06 missed the measured gap by 0.2 eV on average.", "The remaining notes are on the crystal's structure and ground state.", "Learned potentials relaxed some other structures of this formula and put them higher, and DFT didn't calculate them, so one may still be lower.", "In r²SCAN+rVV10, a gap as narrow as this crystal's is often half the real one, or less."]}, "run_times": {"this_property": ["HSE06 single point with band energies (8 atoms, 4×4×4 k-mesh, bands at 3 k-points): 29 s on 16 vCPUs (AMD EPYC).", "r²SCAN+rVV10 single point with independent-particle optics, 2 runs (8 atoms, 144 k-points): 19 s (1 k-point for the optics, 13 empty bands) and 3.2 min (41 empty bands) on 4 vCPUs (AMD EPYC).", "Together these used 22 vCPU-minutes."]}}